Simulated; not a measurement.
{"property": "XPS core-level shifts at a defect", "host": "monoclinic HfO₂", "formula": "HfO2", "space_group": "P2_1/c", "defect": "a vacancy of Hf next to an interstitial Li", "symbol": "v_Hf–Li_i(-1)", "charge": -1, "series": ["Core-level shifts of Li in monoclinic HfO₂", "Core-level shifts of the host's atoms around an interstitial guest next to a vacancy of Hf in monoclinic HfO₂"], "method": "Every value is calculated by DFT, and not measured, in the plane-wave PAW program VASP 6.6.1. The cell has 144 sites, on a lattice from r²SCAN in our DFT code, with one mean-value k-point, a cutoff of 410 eV and the PAW files Hf_sv_GW, Li_GW and O. The start is the lowest state of this charge in an earlier search of many sites, shapes and spins, in r²SCAN and HSE06. Its relaxation is in the meta-GGA r²SCAN, as a closed shell. That state's bonds, charges and core levels are used to choose at most three atoms, within 5.5 Å of the defect. On that structure, r²SCAN, the screened hybrid HSE06 and the GGA PBEsol give each one's binding energy as the difference of two total energies (ΔSCF), without and with a whole core hole. Its electron leaves the cell, the valence electrons relax, and the atoms and the other core electrons are held. The hole has no spin, and there is no spin–orbit coupling. Such an energy holds a constant of the PAW file, so only its shift is given, from a reference in the same supercell. Our own code aligns each cell with the perfect one by its far atoms' core levels, and takes out the potential of a charged defect's images, as Kumagai and Oba's point charges (Phys. Rev. B 89, 195205) in the crystal's calculated static permittivity. Bader charges are from critic2, with the smooth valence density summed in the whole density's basins, so they can differ from all-electron ones. The warm-ups start from neutral atoms' density, which in a charged cell draws a harmless warning from VASP's mixer (BRMIX).", "definitions": "A positive shift is to a higher binding energy. It's that between two peaks of one sample, with one Fermi level, in the limit of few defects. A defect that moves the Fermi level also moves all the peaks together, which isn't counted. A charged defect's own potential is counted, with no screening by free carriers or by a nearby defect of the other sign. The initial-state part is from the Kohn–Sham core level in the ground state, and the screening part is the rest, which is negative where the electrons screen the hole better than at the reference. The final state is the one that an SCF with a closed shell reached, and there are no satellites, widths or intensities. Few atoms lie beside a dilute defect, so a shift doesn't show that its peak could be seen. A small v is a vacancy.", "lab_check": "This method missed its lab check, whose mark was a mean miss of 25%. On 36 shifts of a host's atom with one or two known bonds changed, r²SCAN's mean miss was 0.63 eV, or 56% of the measured shifts' mean size (59% in HSE06 and 52% in PBEsol). Of the 34 that were measured at 0.3 eV or more, it gave 33 the right sign and 1 almost no shift, but it gave the smaller shift of Si–H in silicon the wrong sign. All are lines of O, C, Si, Ge or As, so no metal's line was checked, and none was measured at a lone defect in a bulk crystal. They are of the same bond at a surface, at an interface or in a film, where its strain, screening and charge differ. Our shift was too large in 13 of the 14 where our defect was charged (mostly O–H), and too small in 15 of the 22 where it was neutral. On 6 shifts between two forms of a guest, mostly in heavily doped or implanted samples, r²SCAN's mean miss was 2.55 eV (89%), with every sign right. Most of that miss is from two shifts in SiO₂ between forms of opposite charge, which it made about 2.5 times too large.", "known_error": "In our tests in r²SCAN, a cell about twice as large moved 35 shifts at 16 charged defects by a mean 0.02 eV (1.5% of their mean size) and at most 0.08, and 12 shifts at 6 neutral ones by a mean 0.04 eV (6%) and at most 0.15, at a deep defect in silicon. A cutoff of 600 eV with harder PAW files for the light elements moved 20 shifts by a mean 0.01 eV (0.7%). Like atoms' core levels in the perfect cells differ by up to 0.04 eV, and mostly by under 0.01, so a shift of under 0.1 eV means little. Searching 61 defects again, with three times the random moves, found a lower state at 7 of their 183 stable charges (4%).", "notes": ["In our tests on a few gas molecules, this PAW file for Hf, with its frozen core, made Hf 4f shifts from the HfO₂ molecule's line about 0.3 eV (19%) larger than all-electron ΔSCF's in PySCF."], "lines": [{"line": "Li 1s", "atom": "Li1", "which": "the defect's own Li", "neighbours_in_r²SCAN": "5 O at 1.94 to 2.30 Å", "Bader_charge_in_r²SCAN_e": 0.88, "against": "the line of Li_Hf(-3) in the same crystal", "shift_eV": {"r²SCAN": 0.51, "HSE06": 0.54, "PBEsol": 0.48}, "agreement_between_methods": "The three methods agree on the sign. They span 0.06 eV, or 12% of their mean size.", "parts_in_r²SCAN_eV": {"initial_state": 0.52, "screening": -0.01}, "alignment_and_images_included_in_r²SCAN_eV": 0.37, "reference_sites_in_r²SCAN": [{"neighbours": "6 O at 1.94 to 2.52 Å", "Bader_charge_e": 0.89}]}, {"line": "O 1s", "atom": "O4", "which": "the O whose bonds the defect changes most, or one of several such, which is on or near a site of its own, 2.1 Å from the nearest part of the defect", "neighbours_in_r²SCAN": "1 O at 1.49 Å, 1 Li at 2.09 Å and 1 Hf at 2.15 Å", "Bader_charge_in_r²SCAN_e": -0.71, "against": "the line of O on the same kind of site in the perfect crystal", "shift_eV": {"r²SCAN": 1.6, "HSE06": 1.69, "PBEsol": 1.48}, "shift_from_the_mean_line_of_all_its_sites_eV": {"r²SCAN": 1.36, "HSE06": 1.43, "PBEsol": 1.24}, "agreement_between_methods": "The three methods agree on the sign. They span 0.21 eV, or 13% of their mean size.", "parts_in_r²SCAN_eV": {"initial_state": 1.49, "screening": 0.11}, "alignment_and_images_included_in_r²SCAN_eV": -0.34, "reference_sites_in_r²SCAN": [{"share": 0.5, "neighbours": "4 Hf at 2.14 to 2.25 Å", "Bader_charge_e": -1.35, "shift_from_the_mean_eV": 0.24}, {"is_this_atom's": true, "share": 0.5, "neighbours": "3 Hf at 2.04 to 2.14 Å", "Bader_charge_e": -1.29, "shift_from_the_mean_eV": -0.24}]}, {"line": "Hf 4f", "atom": "Hf18", "which": "the Hf whose bonds the defect changes most, or one of several such, which is on or near a site of its own, 3.7 Å from the nearest part of the defect", "neighbours_in_r²SCAN": "6 O at 2.04 to 2.21 Å", "Bader_charge_in_r²SCAN_e": 2.61, "against": "the line of Hf in the perfect crystal", "shift_eV": {"r²SCAN": -0.08, "HSE06": -0.07, "PBEsol": -0.07}, "agreement_between_methods": "The three methods agree that it's within 0.1 eV of zero. They span 0.01 eV.", "parts_in_r²SCAN_eV": {"initial_state": -0.09, "screening": 0.01}, "alignment_and_images_included_in_r²SCAN_eV": -0.33, "reference_sites_in_r²SCAN": [{"neighbours": "7 O at 2.04 to 2.25 Å", "Bader_charge_e": 2.65}]}], "structure_in_r²SCAN": {"shape": "One Li lies 0.36 Å from a 7-fold site of Hf, with 5 O at 1.94 to 2.30 Å. Of the host's other atoms, these have drawn together: O–O from 2.79 to 1.49 Å. Of the host's other atoms, these have drawn apart: Hf–O from 2.14 to 2.96 Å.", "largest_force_eV_per_Å": 0.03, "triplet_above_the_closed_shell_at_this_structure_and_k_point_eV": 2.96, "nearest_and_most_shifted_atoms": {"columns": "atom, x, y and z (Å from the defect's middle), Bader charge (e), and initial-state shift (eV; Hf 4f, Li 1s and O 1s) from its own site in the perfect crystal, or for one of the defect's own atoms from its reference", "rows": ["Li1 0.000 0.000 0.000 +0.88 +0.52", "O2 1.707 -0.834 0.406 -1.27 -0.85", "O3 -0.772 -1.196 -1.422 -1.34 -0.84", "O4 1.048 1.805 0.130 -0.71 +1.49", "O5 -1.234 -1.265 1.307 -1.33 -0.67", "O6 0.955 1.391 1.560 -0.75 +1.93", "O7 -1.206 1.483 -1.658 -1.32 -0.55", "O8 -1.739 1.546 1.176 -1.32 -0.77", "Hf9 -2.260 -2.200 -0.359 +2.65 -0.38", "Hf10 2.420 -0.131 2.149 +2.63 -0.14", "Hf11 -1.833 -0.086 -2.939 +2.65 -0.27", "O12 2.091 -1.605 -2.273 -1.29 -0.22", "Hf13 -2.692 -0.067 2.214 +2.65 -0.34", "O14 1.138 -1.461 3.004 -1.31 -0.13", "O15 -3.507 -0.754 0.369 -1.29 -0.30", "O16 1.118 -3.372 -0.681 -1.29 -0.27", "Hf17 2.812 -2.246 -0.375 +2.62 -0.49", "Hf18 0.251 2.532 -2.631 +2.61 -0.09"]}, "references": {"Li_Hf(-3)": "One Li lies on a 7-fold site of Hf, with 6 O at 1.94 to 2.52 Å."}, "primitive_cell_Å": ["5.1136 0.0000 -0.0068", "0.0000 5.1816 0.0000", "-0.8647 0.0000 5.2237"], "supercell_matrix": [[-1, 2, -1], [1, 2, 1], [2, -1, -1]], "nearest_image_Å": 12.4}, "run_times": ["r²SCAN relaxation in VASP, with core levels and a triplet's single point, 2 runs (144 atoms): 683 to 888 s each on 16 vCPUs (AMD EPYC).", "r²SCAN relaxation of the perfect cell in VASP, with core levels and Bader charges (144 atoms): 341 s on 16 vCPUs (AMD EPYC).", "r²SCAN single point in VASP, and its Bader charges in critic2, 3 runs (144 atoms): 189 to 274 s each on 16 vCPUs (AMD EPYC, Intel Xeon).", "r²SCAN single points without a core hole and with each, in VASP, from a semilocal warm-up, 4 runs (144 atoms): 580 to 967 s each on 16 vCPUs (AMD EPYC, Intel Xeon).", "HSE06 single point without a core hole, in VASP, from a semilocal warm-up, 3 runs (144 atoms): 1,096 to 1,736 s each on 16 vCPUs (AMD EPYC, Intel Xeon).", "HSE06 single point with a core hole, in VASP, from a semilocal warm-up, 7 runs (144 atoms): 1,099 to 1,702 s each on 16 vCPUs (AMD EPYC, Intel Xeon).", "PBEsol single points without a core hole and with each, in VASP, from a semilocal warm-up, 4 runs (144 atoms): 310 to 1,119 s each on 16 vCPUs (AMD EPYC).", "PBEsol single point without a core hole, in VASP, from a semilocal warm-up (144 atoms): 222 s on 16 vCPUs (AMD EPYC)."]}